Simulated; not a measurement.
{"formula": "SrCaV2O6", "space_group": "Pmc2_1", "property": "Bader charges", "method": {"name": "r²SCAN+U (U = 1 eV on V), with Bader's analysis of the density", "program": "our DFT code", "known_error": "In our tests on over 100 crystals, our DFT code's and VASP's mean charges of an element differed by 0.01 e in the median, and by about 0.3 e at most, in perchlorates, where our DFT code's match a calculation with all the electrons."}, "notes": ["Sites are numbered by element in the order of the structure's list, and are given only where an element's atoms differ by 0.05 e or more.", "A Bader charge is not an oxidation state: in a salt it's usually smaller, and in an alloy it also counts how the atoms share the space.", "Our own script averages the atoms' charges, and gives any maximum of the density on a bond between two like atoms of a non-metal or metalloid to those atoms.", "The remaining notes are on the crystal's structure and ground state.", "r²SCAN+U can choose the wrong magnetic order, or give one to a crystal that really has none.", "A U can give moments to a compound with one d electron that really has none, as it does the metal SrVO₃, and VO₂, whose ions really pair."], "structure": {"cell": {"a": 7.793, "b": 5.37, "c": 5.335}, "sites": [["Sr", "2a", 0, 0.2481, 0], ["Ca", "2b", 0.5, 0.2476, 0.034], ["V", "4c", 0.2547, 0.2485, 0.5128], ["O", "2a", 0, 0.2844, 0.5135], ["O", "2b", 0.5, 0.1979, 0.5042], ["O", "4c", 0.2359, 0.0359, 0.2421], ["O", "4c", 0.2786, 0.4639, 0.7803]], "relaxed_in": "r²SCAN+U (U = 1 eV on V)", "starting_structure": "a calculated one from the Alexandria database"}, "values": {"mean_charges_e": {"Sr": 1.62, "Ca": 1.63, "V": 2.21, "O": -1.28}, "charges_of_unlike_sites_e": {"O1": -1.33, "O2": -1.29, "O3": -1.25, "O4": -1.26}, "mean_basin_volumes_Å3": {"Sr": 14.8, "Ca": 11.5, "V": 6.7, "O": 12.0}}, "ground_state": {"method": "r²SCAN+U", "program": "our DFT code", "energy_above_hull_meV_per_atom": 30, "magnetic_order": "antiferromagnetic"}, "run_times": {"this_property": ["Our DFT code, r²SCAN+U single point with Bader charges (20 atoms, 192 k-points, spin-polarised): 61 s on 16 vCPUs (AMD EPYC)."]}}